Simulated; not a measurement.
{"formula": "LiNiN", "space_group": "Pmc2_1", "property": "effective masses", "method": {"name": "r²SCAN without spin–orbit coupling or phonons, as the bare bands' conductivity masses, averaged over each edge's carriers at 300 K", "program": "The DFT code and BoltzTraP2 26.3.1", "known_error": "We have no test on magnets, whose masses depend strongly on the functional."}, "notes": ["A carrier's mass is the harmonic mean over directions.", "The distance to the next band is the least at one k-point, among the states within 0.1 eV of the edge.", "The moments are held in their order, which a real crystal may have lost at 300 K. Another order, even of nearly the same energy, can halve or double a heavy mass.", "The remaining notes are on the crystal's structure and ground state.", "r²SCAN can choose the wrong magnetic order, or give one to a crystal that really has none."], "caution": "Some of these results are doubtful; see the notes after them.", "values": {"electron_mass_mₑ": 0.48, "electron_masses_by_direction_mₑ": {"along a": 0.23, "along c": 0.65, "along b": 3.6}, "electron_density_of_states_mass_mₑ": 1.3, "effective_density_of_conduction_states_at_300_K_per_cm3": 3.5e+19, "distance_to_the_next_conduction_band_of_its_spin_eV": 0.01, "hole_mass_mₑ": 1.3, "hole_masses_by_direction_mₑ": {"along b": 0.81, "along c": 1.4, "along a": 2.7}, "hole_density_of_states_mass_mₑ": 2.5, "effective_density_of_valence_states_at_300_K_per_cm3": 9.8e+19, "distance_to_the_next_valence_band_of_its_spin_eV": 0.47}, "structure": {"cell": {"a": 3.413, "b": 3.547, "c": 6.317}, "sites": [["Li", "2a", 0, 0.2125, 0], ["Ni", "2b", 0.5, 0.2893, 0.3268], ["N", "2a", 0, 0.2855, 0.327]], "relaxed_in": "r²SCAN", "starting_structure": "a calculated one from the Materials Project"}, "ground_state": {"method": "r²SCAN", "program": "dft", "energy_above_hull_meV_per_atom": 188, "magnetic_order": "antiferromagnetic"}, "notes_on_the_results": {"notes": ["The gap of these bands, 0.37 eV, is well under HSE06's, 2.20, but HSE06 can overstate the gaps of such compounds, so either may be the nearer.", "The real crystal may be a metal, without these band edges.", "The magnetic cell is twice as large as the crystal's primitive cell. That folds the bands, so the next band can be the same one, brought from another wavevector.", "The remaining notes are on the crystal's structure and ground state.", "The crystal's relaxation began in space group P-6m2 with 3 atoms in the primitive cell, and didn't keep that symmetry.", "Another structure of this formula, one built by analogy with a form of LiCoN, in space group Pnma, lies 96 meV per atom below the crystal.", "Without a U, the gap in r²SCAN of a compound with moments on an open d shell can be several times too narrow."]}, "run_times": {"this_property": ["r²SCAN single point with band energies, 7 runs (12 atoms, 432 k-points, spin-polarised): from 13 s (bands at 1 k-point) to 45 s (bands at 320 k-points) on 16 vCPUs (AMD EPYC), summing to 3.4 min.", "BoltzTraP2, band interpolation and Boltzmann transport (12 atoms, 16 bands, 790 irreducible k-points): 40 s on 4 vCPUs (AMD EPYC).", "Together these used 58 vCPU-minutes."]}}